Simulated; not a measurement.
{"formula": "W6Co6C", "space_group": "Fd-3m", "property": "vacancy", "of": {"defect": "Co vacancy", "site": ["Co", "32e", 0.2051, 0.2051, 0.2051], "charge": 0}, "method": {"name": "r²SCAN supercell, relaxed in a fixed cell", "program": "dft", "known_error": "In 25 pure metals the vacancy's energy was 0.3 eV from the measured one on average and up to 1.1 eV off; no alloy or metallic compound was checked, and of magnetic compounds only two oxides, whose O vacancies were 0.3 and 0.9 eV too high."}, "notes": ["It is in a ferromagnetic supercell of 104 atoms that repeats every 10.9 Å.", "An element's sites are numbered in the order in which the structure lists them.", "The values leave out spin–orbit coupling.", "The remaining notes are on the crystal's structure and ground state.", "r²SCAN puts the magnetic metals Cr, Fe and Co too low in energy beside many of their compounds, so one that has been made can seem unstable, most of all where that element is among its competing phases.", "r²SCAN can give a metal moments that are too large, or that the real one lacks, and can choose the wrong order."], "caution": "Some of these results are doubtful; see the notes after them.", "values": {"formation_energy_with_its_atom_put_in_its_element_eV": 1.65, "the_same_with_no_atom_moved_eV": 1.95, "element_as": "ferromagnetic fcc Co (space group Fm-3m, lower in r²SCAN than its usual form)", "change_of_net_moment_muB": -1.8}, "structure": {"origin_choice": 2, "cell": {"a": 10.887}, "sites": [["W", "48f", 0.4278, 0.125, 0.125], ["Co", "16c", 0, 0, 0], ["Co", "32e", 0.2051, 0.2051, 0.2051], ["C", "8b", 0.375, 0.375, 0.375]], "relaxed_in": "r²SCAN", "starting_structure": "a calculated one from the Open Quantum Materials Database"}, "ground_state": {"method": "r²SCAN", "program": "dft", "energy_above_hull_meV_per_atom": 40, "magnetic_order": "ferromagnetic"}, "notes_on_the_results": {"notes": ["Of the sites that DFT relaxed, the cheapest is Co2.", "Relaxing moves the nearest atoms: 6 Co by 0.08 Å inwards on average; 6 W by 0.02 Å inwards on average.", "A learned potential (PET-OMat) gave DFT its first guesses, and found no other low minimum by pushing the atoms around this vacancy. Also relaxed: Co1, 0.11 eV higher (its largest move is Co's 0.21 Å).", "The crystal lies above a mixture that has elemental Co, so Co's chemical potential in it may be above the element's, which would raise the energy by as much."]}, "run_times": {"this_property": ["The learned potential PET-OMat, relaxations of a supercell with a vacancy (103 atoms, 2 defect positions): 35 s on 16 vCPUs (Intel Xeon).", "r²SCAN relaxation in a fixed cell, 3 runs (3×3×3 k-mesh, spin-polarised): from 2.3 min (103 atoms, 7 steps) to 7.2 min (103 atoms, 5 steps) on 16 vCPUs (Intel Xeon), summing to 13 min.", "r²SCAN single point, 5 runs (spin-polarised): from 46 s (26 atoms, 432 k-points) to 17 min (103 atoms, 108 k-points) on 16 vCPUs (Intel Xeon), summing to 28 min.", "r²SCAN single point (26 atoms, 108 k-points, spin-polarised): 39 s on 4 vCPUs (Intel Xeon).", "Together these used 11 vCPU-hours.", "Its runs, timed or not, include those on the perfect crystal, but not any shared ones behind its element's energy."]}}